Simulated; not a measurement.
{"formula": "As4S3", "space_group": "Pnma", "property": "the elastic constants, and the bulk, shear and Young's moduli", "method": {"name": "small strains, starting from the crystal as relaxed in SCAN", "program": "VASP 6.6.1", "run_in": "SCAN", "as_run": ["VASP strained the relaxed crystal, in SCAN."], "in_general": "The cell is strained slightly along each independent direction, its atoms are relaxed, and the elastic constants are read from the stresses, in the ground state's own method and magnetic order. The moduli are Hill's means for a dense polycrystal at 0 K. They say how a perfect crystal gives at first, and nothing of when it yields or breaks. Our DFT code, VASP or ABINIT gives the forces and stresses, and our own scripts fit the constants to them. Outside our DFT code they also relax the atoms, and they correct VASP's stress for its cutoff.", "caveats": ["The moduli of chains, molecules or separate atoms can depend strongly on how dispersion forces are treated. In our tests on seven such crystals, rVV10 multiplied r²SCAN's bulk modulus by 1.0 to 2.1, most in a noble gas and least in those with hydrogen bonds.", "Another known form has the same space group, so a measurement may be of that."]}, "notes": ["VASP strained the relaxed crystal, in SCAN.", "The moduli of chains, molecules or separate atoms can depend strongly on how dispersion forces are treated. In our tests on seven such crystals, rVV10 multiplied r²SCAN's bulk modulus by 1.0 to 2.1, most in a noble gas and least in those with hydrogen bonds."], "values": {"bulk_modulus_in_GPa": 7, "shear_modulus_in_GPa": 4, "Young's_modulus_in_GPa": 10}, "structure": {"cell": {"a": 9.284, "b": 8.216, "c": 10.351}, "sites": [["As", "4c", 0.0143, 0.25, 0.0725], ["As", "4c", 0.1575, 0.25, 0.5563], ["As", "8d", 0.1511, 0.5976, 0.7819], ["S", "4c", 0.3924, 0.25, 0.6113], ["S", "8d", 0.1652, 0.0451, 0.4123]], "relaxed_in": "SCAN", "starting_structure": "a measured one from the Crystallography Open Database"}, "notes_on_the_results": {"notes": ["Elastic constants in GPa (atoms relaxed under strains of about 1%, x along a and y in the plane of a and b): C₁₁ = 13.2, C₁₂ = 4.1, C₁₃ = 5.4, C₂₂ = 9.8, C₂₃ = 5.9, C₃₃ = 11.2, C₄₄ = 4.9, C₅₅ = 6.0, C₆₆ = 4.9.", "A polycrystal, by Hill's mean: bulk modulus 7.2 GPa, shear modulus 4.2 GPa, Young's modulus 10.5 GPa, Poisson's ratio 0.26."]}, "run_times": {"this_calculation": ["The learned potential PET-OMat, finite-difference Hessian to precondition DFT's relaxation, 7 runs (28 atoms): 12 to 17 s each on 4 vCPUs, summing to 94 s.", "VASP, SCAN relaxation in a fixed cell for the elastic constants, 6 runs (28 atoms, 36 k-points): from 26 min (9 steps) to 88 min (19 steps) on 32 vCPUs, summing to 4.3 h.", "VASP, SCAN relaxation in a fixed cell for the elastic constants (28 atoms, 36 k-points, 5 steps): 23 min on 16 vCPUs (Intel Xeon).", "Together these used 144 vCPU-hours."]}}